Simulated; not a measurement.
{"formula": "Mn0.25Co0.75Pt3", "space_group": "Pm-3m", "property": "random alloy", "of": {"alloy": "Mn1-xCoxPt3", "x": 0.75}, "method": {"name": "r²SCAN on a special quasirandom cell of 64 atoms, at 0 K and without the entropy of mixing", "program": "The DFT code, and icet 4.0 for the arrangement", "known_error": "We have no test on such alloys, and in our tests on eight alloys of two metals, the mixing energy missed the measured or fitted one by 17 meV per atom on average, and by 48 in Cu–Au."}, "notes": ["Those differ slightly, which adds to the error of any difference between the runs, and can by itself fail a check.", "In our tests on metals, r²SCAN made strong magnets' moments 14% too large on average, and gave moments to many that have no magnetic order, which can also shift a mixing energy.", "Spin–orbit coupling is left out, though it is strong on Pt, and can change or remove the moments, and with them the order and any gap.", "The cell holds only 4 Mn atoms, so it is a rough stand-in for a random alloy.", "The distances are means over each shared site's 12 nearest atoms.", "r²SCAN puts the magnetic metals Cr, Fe and Co too low in energy beside many of their compounds, so one that has been made can seem unstable, most of all where that element is among its competing phases. In our tests, the formation energies of CoSb, Co₂P, Zr₂Co, HfCo₂, FeGe, FeSi and Cr₃Si lay about 0.1 to 0.2 eV per atom above measured ones, but those of Pt's alloys with Cr or Fe (CrPt₃, FePt, FePt₃ and Fe₃Pt) lay about as far below."], "structure": {"cell": {"a": 3.881}, "sites": [[{"Mn": 0.25, "Co": 0.75}, "1a", 0, 0, 0], ["Pt", "3c", 0, 0.5, 0.5]], "relaxed_in": "r²SCAN", "starting_structure": "one between the relaxed MnPt3 and CoPt3, both begun in the structure of MnPt3, which is a measured one from the Crystallography Open Database"}, "values": {"mixing_energy_meV_per_atom": 3.7, "interaction_parameter_eV_per_shared_site": 0.08, "formation_energy_eV_per_atom": -0.225, "net_spin_moment_μB_per_atom": 0.88, "mean_sizes_of_spin_moments_in_atomic_spheres_μB": {"Co": 2.31, "Mn": 4.09, "Pt": 0.29}, "density_g_per_cm3": 18.27, "volume_Å3_per_atom": 14.62, "volume_above_vegards_law_percent": 0.1, "mean_nearest_neighbour_distances_Å": {"Mn–Pt": 2.76, "Co–Pt": 2.74}}, "ground_state": {"method": "r²SCAN", "program": "dft", "energy_above_hull_meV_per_atom": 4}, "notes_on_the_results": {"notes": ["The mixing energy takes the end members on their usual meshes, and would be 4.9 meV per atom with them on the cell's own k-points. In our tests on small cells of metals, the k-points left errors of up to 4 meV per atom in the mixing energy.", "The cell's spins were started in the ferromagnetic order that was found for CoPt3, but any on Mn as they lie in MnPt3. No other start was tried, so a lower state may exist, and a real alloy's spins may be disordered. The mixing energy is taken from each end member's own lowest state, which for MnPt3 is ferromagnetic.", "The structure is the supercell's average, in MnPt3's symmetry, and the atoms lie up to 0.02 Å from its sites. A learned potential took the relaxation's first steps, and DFT finished it.", "The formation energy is relative to ferromagnetic fcc Co (lower in r²SCAN than its usual form), antiferromagnetic δ-Mn (lower in r²SCAN than its usual form) and fcc Pt."]}, "run_times": {"this_property": ["r²SCAN single point, 10 runs (spin-polarised): from 4 s (4 atoms, 686 k-points, light settings) to 65 s (8 atoms, 1,728 k-points) on 4 vCPUs, summing to 2.7 min.", "r²SCAN relaxation (4 atoms, 686 k-points, spin-polarised, 4 steps): 4 s on 4 vCPUs (AMD EPYC 9R45).", "r²SCAN relaxation, 2 runs (spin-polarised): 6 s (4 atoms, 3,456 k-points, 4 steps) and 22 s (8 atoms, 1,728 k-points, 5 steps) on 16 vCPUs (AMD EPYC).", "r²SCAN single point with band energies (4 atoms, 3,456 k-points, bands at 140 k-points, spin-polarised): 17 s on 4 vCPUs (Intel Xeon 6975P-C).", "r²SCAN single point with density of states (4 atoms, 2,916 k-points, spin-polarised): 9 s on 4 vCPUs (Intel Xeon 6975P-C).", "r²SCAN+SOC single point with density of states (4 atoms, 2,916 k-points): 4.8 min on 4 vCPUs (Intel Xeon 6975P-C).", "The learned potential PET-OMat, first guess at the structure, which DFT may not use (4 atoms): 10 s on 4 vCPUs (Intel Xeon).", "r²SCAN single point, 10 runs: from 5 s (4 atoms, 686 k-points, light settings) to 51 s (8 atoms, 810 k-points, spin-polarised) on 4 vCPUs (Intel Xeon), summing to 2.6 min.", "r²SCAN single point, 2 runs (spin-polarised): 24 s (16 atoms, 256 k-points, light settings) and 28 min (64 atoms, 5×5×5 k-mesh) on 16 vCPUs (Intel Xeon).", "r²SCAN relaxation (4 atoms, 686 k-points, spin-polarised, 5 steps): 17 s on 4 vCPUs (Intel Xeon).", "r²SCAN relaxation, 2 runs (spin-polarised, 4 steps): 9 s (4 atoms, 3,456 k-points) and 15 min (64 atoms, 48 k-points) on 16 vCPUs.", "r²SCAN single point (8 atoms, 810 k-points, spin-polarised): 50 s on 16 vCPUs (AMD EPYC).", "r²SCAN single point with band energies (4 atoms, 3,456 k-points, bands at 140 k-points, spin-polarised): 30 s on 4 vCPUs (Intel Xeon).", "The learned potential PET-OMat, relaxations of the shaken end members, with the choice of their supercell (64 atoms): 15 s on 4 vCPUs (Intel Xeon).", "icet and the learned potential PET-OMat, search for a special quasirandom structure, and its relaxation to start DFT from (64 atoms): 13 s on 4 vCPUs (Intel Xeon).", "Together these used 13 vCPU-hours.", "Of these, the runs added for a random alloy's supercell (methods run: r²SCAN, a learned potential) used 12 vCPU-hours.", "A calculation may also rest on runs that weren't added for it.", "Its runs, timed or not, include those on its pure end members."]}}